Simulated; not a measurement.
{"formula": "Ni5CoBr12", "space_group": "C2/m", "property": "band gap", "method": {"name": "HSE06, without phonons or spin–orbit coupling", "program": "dft", "known_error": "In our tests on 44 magnetic insulators of 3d metals, HSE06 missed the measured gap, mostly an edge of absorption, by 0.7 eV on average, and was usually too wide."}, "notes": ["Whether the gap is direct is left open, since the calculated cell is nearly 3 copies of a smaller one, whose bands it folds together.", "Excitations within a partly filled d shell can absorb light far below this gap.", "The remaining notes are on the crystal's structure and ground state.", "r²SCAN+U+rVV10 can choose the wrong magnetic order, or give one to a crystal that really has none."], "values": {"band_gap_eV": 3.38, "gap_type": null, "least_direct_gap_eV": null, "sizes_of_the_largest_moments_within_atomic_spheres_μB": {"Co": 2.67, "Ni": 1.64, "Br": 0.14}}, "structure": {"cell": {"a": 6.362, "b": 11.019, "c": 12.427, "beta": 80.18}, "sites": [["Ni", "2a", 0, 0, 0], ["Ni", "4g", 0, 0.3334, 0], ["Ni", "4h", 0, 0.1667, 0.5], ["Co", "2d", 0, 0.5, 0.5], ["Br", "4i", 0.1229, 0, 0.6175], ["Br", "4i", 0.2946, 0, 0.1165], ["Br", "8j", 0.2055, 0.1666, 0.8835], ["Br", "8j", 0.1298, 0.331, 0.6175]], "relaxed_in": "r²SCAN+U+rVV10 (U = 2.4 eV on Ni and 2.3 eV on Co)", "starting_structure": "a calculated one from the Alexandria database"}, "ground_state": {"method": "r²SCAN+U+rVV10", "program": "dft", "energy_above_hull_meV_per_atom": 0, "band_gap_eV": 2.47, "magnetic_order": "ferrimagnetic"}, "run_times": {"this_property": ["HSE06 single point with band energies (18 atoms, 24 k-points, bands at 7 k-points, spin-polarised): 2.8 min on 16 vCPUs (Intel Xeon)."]}}